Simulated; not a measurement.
{"formula": "Rb2KMn2F7", "space_group": "I4/mmm", "property": "band gap and magnetic moments under pressure", "method": {"name": "r²SCAN+U (U = 1.7 eV on Mn), from cells of slightly less and more volume with the shape and atoms relaxed, at 0 K", "program": "dft", "known_error": "In our tests of r²SCAN on nine mostly stiff crystals without moments, the gap's dE/d ln V was on average 1.0 eV from the measured one and its dE/dP 7 meV per GPa, though a soft crystal's error per GPa can be many times that, and those tests say nothing of a magnet's slopes."}, "notes": ["The remaining notes are on the crystal's structure and ground state.", "In our tests on five chlorides and bromides, the gap in r²SCAN with a U was up to 1.5 eV too narrow. We have tested no fluoride, whose gap may be several eV too narrow.", "r²SCAN+U can choose the wrong magnetic order, or give one to a crystal that really has none."], "caution": "Some of these results are doubtful; see the notes after them.", "structure": {"cell": {"a": 4.219, "c": 22.184}, "sites": [["Rb", "4e", 0, 0, 0.1846], ["K", "2a", 0, 0, 0], ["Mn", "4e", 0, 0, 0.4052], ["F", "2b", 0, 0, 0.5], ["F", "4e", 0, 0, 0.3102], ["F", "8g", 0, 0.5, 0.0924]], "relaxed_in": "r²SCAN+U (U = 1.7 eV on Mn)", "starting_structure": "a calculated one from the Alexandria database"}, "values": {"gap_slope_with_pressure_meV_per_GPa": 17.9, "gap_slope_with_log_volume_eV": -0.92, "least_direct_gap_slope_with_log_volume_eV": -0.91, "log_moment_slope_with_log_volume": 0.05, "hydrostatic_bulk_modulus_GPa": 51.7}, "ground_state": {"method": "r²SCAN+U", "program": "dft", "energy_above_hull_meV_per_atom": 6, "band_gap_eV": 3.99, "magnetic_order": "antiferromagnetic"}, "notes_on_the_results": {"notes": ["With 2% less and more volume (steps of 0.02 in ln V), and the shape and atoms relaxed, in the same magnetic order, the pressure changes by +1.09 and −0.97 GPa, which is a bulk modulus of 51.7 GPa. Each 1% of volume changes a by 0.31% and c by 0.38%.", "The r²SCAN+U gap changes by +17 meV when squeezed and by −20 meV when stretched, so dE/d ln V is −0.92 eV and dE/dP is 17.9 meV per GPa.", "The least direct gap changes by +17 meV when squeezed and by −19 meV when stretched, so its dE/d ln V is −0.91 eV and its dE/dP is 17.6 meV per GPa.", "The integral of the spin density's size, which is 0.81 μB per atom, changes by −0.11% when squeezed and by +0.10% when stretched, so d ln m/d ln V is 0.05.", "A slope of under 1 eV in the volume is within the method's error, so even its sign is unsure."]}, "run_times": {"this_property": ["r²SCAN+U relaxation in a fixed cell, 6 runs (24 atoms, 100 k-points, spin-polarised): from 35 s (5 steps) to 1.7 min (4 steps) on 16 vCPUs, summing to 6.6 min.", "r²SCAN+U single point with band energies, 3 runs (24 atoms, 100 k-points, spin-polarised): from 22 s (bands at 27 k-points) to 46 s (bands at 33 k-points) on 16 vCPUs (Intel Xeon), summing to 1.7 min.", "Together these used 2.2 vCPU-hours."]}}